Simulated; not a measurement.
{"formula": "AgPd2F6", "space_group": "C2/m", "property": "electric field gradients and quadrupole couplings", "method": {"name": "r²SCAN", "program": "dft", "known_error": "In our tests on 74 crystals, none a known magnet or with a U, 83 quadrupole couplings lay typically 10% from the measured ones, but small ones can be far off, and in four salts with nearly degenerate d orbitals Fe's Mössbauer splittings were mostly 1.6 to 3 times too large."}, "notes": ["The gradients are for atoms at rest. Vzz is the tensor's principal value of largest size. A site's number counts its element's sites in the structure's order.", "The gradients are those of the magnetic state, whose order, uneven filling of the orbitals or slight distortion can give a site a gradient or an asymmetry that the structure's symmetry forbids. Where it makes a site's atoms differ, the largest is given.", "The remaining notes are on the crystal's structure and ground state.", "r²SCAN can choose the wrong magnetic order, or give one to a crystal that really has none."], "caution": "Some of these results are doubtful; see the notes after them.", "values": {"sites": {"Ag": {"Vzz_1e21_V_per_m2": -4.69, "asymmetry": 0.09, "Vzz_axis": "at 89° to its shortest bond (to F)"}, "Pd": {"Vzz_1e21_V_per_m2": null}, "F1": {"Vzz_1e21_V_per_m2": -13.6, "asymmetry": 0.78}, "F2": {"Vzz_1e21_V_per_m2": 14.0, "asymmetry": 0.91}}}, "structure": {"cell": {"a": 6.607, "b": 10.882, "c": 4.787, "beta": 118.41}, "sites": [["Ag", "2a", 0, 0, 0], ["Pd", "4f", 0.25, 0.25, 0.5], ["F", "4h", 0, 0.1476, 0.5], ["F", "8j", 0.2367, 0.3644, 0.8054]], "relaxed_in": "r²SCAN", "starting_structure": "a calculated one from the Alexandria database"}, "ground_state": {"method": "r²SCAN", "program": "dft", "energy_above_hull_meV_per_atom": 104, "magnetic_order": "ferromagnetic", "kind_of_order_is_decided_in_this_method": false}, "notes_on_the_results": {"notes": ["In 10²¹ V/m², Vzz comes out as −32.0 (asymmetry 0.09) at Pd. That isn't given as a value, since it's what is left of large parts that cancel, on which our codes have disagreed.", "By Löwdin's projections, Ag's d orbitals hold 9.45 electrons, and dxy + dx²−y² − (dxz + dyz)/2 − dz² is −0.45, with z along the axis of Vzz. These counts move charge from anions to cations, so they compare only between sites with like neighbours, and to about 0.03 electron. A positive imbalance makes Vzz more positive, but uneven p orbitals, which aren't counted, often outweigh it.", "Where the asymmetry is near 1, Vzz's sign and axis say little.", "The remaining notes are on the crystal's structure and ground state.", "Another structure of this formula, one from Alexandria in space group P4_2/mnm, lies 62 meV per atom below the crystal.", "The magnetic order is undecided, since the lowest states are too close to rank with confidence.", "The gap depends on the order: in r²SCAN and on the same k-points, another state, with opposed spins and no net moment, has a gap that is 0.13 eV wider.", "Without a U, the gap in r²SCAN of a compound with moments on an open d shell can be several times too narrow."]}, "run_times": {"this_property": ["r²SCAN single point with electric field gradients (9 atoms, 288 k-points, spin-polarised): 14 s on 16 vCPUs (AMD EPYC).", "r²SCAN single point (9 atoms, 288 k-points, spin-polarised): 17 s on 16 vCPUs (AMD EPYC).", "Together these used 8.3 vCPU-minutes."]}}